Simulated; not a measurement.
{"formula": "La3MgO", "space_group": "Cmmm", "property": "Bader charges", "method": {"name": "r²SCAN+rVV10, with Bader's analysis of the density", "program": "our DFT code", "known_error": "In our tests on over 100 crystals, our DFT code's and VASP's mean charges of an element differed by 0.01 e in the median, and by about 0.3 e at most, in perchlorates, where our DFT code's match a calculation with all the electrons."}, "notes": ["Sites are numbered by element in the order of the structure's list, and are given only where an element's atoms differ by 0.05 e or more.", "A Bader charge is not an oxidation state: in a salt it's usually smaller, and in an alloy it also counts how the atoms share the space.", "Our own script averages the atoms' charges, and gives any maximum of the density on a bond between two like atoms of a non-metal or metalloid to those atoms.", "Electrons between the atoms, as in an electride, count as an atom's unless the density has a maximum there."], "values": {"mean_charges_e": {"La": 0.71, "Mg": -0.67, "O": -1.46}, "charges_of_unlike_sites_e": {"La1": 0.77, "La2": 0.78, "La3": 0.59}, "mean_basin_volumes_Å3": {"La": 30.2, "Mg": 31.6, "O": 12.5}}, "structure": {"cell": {"a": 7.272, "b": 14.536, "c": 5.1}, "sites": [["La", "4e", 0.25, 0.25, 0], ["La", "4g", 0.2409, 0, 0], ["La", "4j", 0, 0.128, 0.5], ["Mg", "4j", 0, 0.3794, 0.5], ["O", "4i", 0, 0.1306, 0]], "relaxed_in": "r²SCAN+rVV10", "starting_structure": "a calculated one from the Alexandria database"}, "ground_state": {"method": "r²SCAN+rVV10", "program": "our DFT code", "energy_above_hull_meV_per_atom": 52, "magnetic_order": "none"}, "notes_on_the_results": {"notes": ["The remaining notes are on the crystal's structure and ground state.", "The crystal lies 52 meV per atom above another structure of this formula, one from Alexandria in space group Pm-3m."]}, "run_times": {"this_property": ["Our DFT code, r²SCAN+rVV10 single point with Bader charges (10 atoms, 320 k-points): 13 s on 16 vCPUs (AMD EPYC)."]}}